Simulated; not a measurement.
{"title": "SiHCl₃(g) → SiHCl₂* + Cl*, at the two atoms of one dimer (bare Si and bare P) on otherwise H-covered Si(001)-2×1", "sort": "dissociative adsorption", "process": "epitaxy on Si from the vapour, or its doping, pretreatment or contamination", "equation": "SiHCl₃(g) → SiHCl₂* + Cl*", "surface": "H-covered Si(001)-2×1: rows of dimers, eight to a cell. Each dangling bond bears H, except at the reacting site. The site is the two atoms of one dimer (Si and P), which are bare. What it costs to uncover a site isn't counted. In the equation, * marks a group on the surface.", "molecules": ["trichlorosilane"], "series": [{"series": "dissociative adsorption, as the site's atoms change (reaction: SiHCl₃(g) → SiHCl₂* + Cl*; crystal: Si; face: (001)-2×1; cover of the other sites: H; site: the two atoms of one dimer)", "what_changes": "the site's atoms", "here": "at the two atoms of one dimer (bare Si and bare P)"}, {"series": "dissociative adsorption, as the reaction changes (crystal: Si; face: (001)-2×1; cover of the other sites: H; at the two atoms of one dimer (bare Si and bare P))", "what_changes": "the reaction", "here": "SiHCl₃(g) → SiHCl₂* + Cl*"}], "method": {"slab": "The slab has 7 atomic layers, and was built at the bulk's r²SCAN+rVV10 lattice constants. Its lowest two layers are held, as is the underside's ending of H. The top's reconstruction and cover were chosen, and weren't tested against others. For this record DFT relaxed all but the 64 held atoms of the slab's 158 (Si₁₁₁PH₄₆), in a periodic cell of 15.37 by 15.37 Å at 90° (2.36 nm²) that is 27.5 Å high.", "dft": "Plane-wave PAW DFT in our DFT code, with a cutoff of 510 eV (around which the plane waves fade out), the single k-point (0.25, 0.25), Gaussian smearing of 0.02 eV and a dipole correction. Each gas is one molecule in a box, at the same cutoff. Structures were converged on r²SCAN+rVV10's own forces, to 0.03 eV/Å unless a doubt says otherwise, by our optimiser, in which a learned potential only chooses the next point. Each energy is then a single point with a search for lower electronic states, magnetic ones included. The values in HSE06-D3(BJ), rev-vdW-DF2 and RPBE are such single points on r²SCAN+rVV10's structures, and not those methods' own minima or saddles. RPBE has no dispersion term, so can put a state that dispersion binds, as it does a large adsorbed molecule, far too high.", "search": "Paths were searched with the potential PET-MAD (PET-MAD-S 1.6, learned from r²SCAN without spin), with D3(BJ) added. From 2 choices of reacting atoms it relaxed 103 poses with the bonds half made, tried to climb from 16 of them to saddles, and drove the bonds from 10 other starts, and found 6 paths, repeats included. The choices were of these sorts: SiHCl₂ goes to the Si atom and Cl to the P atom; SiHCl₂ goes to the P atom and Cl to the Si atom. One of the lowest paths was then tried in DFT. Each saddle has a negative curvature in DFT, and was followed down on both sides. A lower path, or another reaction altogether, may exist. Any barrier between the gas and the path's start wasn't searched for in DFT.", "clusters": "A value “on a cluster” is the slab's in HSE06-D3(BJ), plus the named method's less HSE06-D3(BJ)'s on H13Cl3PSi9, which is cut from each structure around the reacting atoms, with H on its 12 cut bonds. A gas is its own cluster. Those runs are our DFT code's, all-electron and scalar-relativistic, with the functionals in x2c-TZVPPall with added diffuse functions, and with no counterpoise correction. Whatever the cluster leaves out, such as most of a molecule's binding by dispersion, stays the hybrid's. As a test of the cut, the change from r²SCAN+rVV10 to HSE06-D3(BJ) in the barrier differs by 0.03 eV between cluster and slab, or 6% of that value.", "zero_point_terms": "They are harmonic, from the vibrations of 11 atoms at and around the reacting bonds, with all the others held. Each is for r²SCAN+rVV10's own states, and needn't suit a method whose value is between others.", "warnings": "The optimiser's points go through the program's interface for dynamics, which can warn of a trajectory's energy whenever the search jumps to an unrelated structure. A real change of electronic state at a given structure shows against its single point, and is then listed as a doubt."}, "known_errors": ["This sort of step missed our check against measurements. Against 3 measured activation energies of hydrides' and HCl's sticking on Si(001) and Ge(001), with zero-point terms added and the lowest of our mechanisms for each, r²SCAN+rVV10 was off by 0.33 eV on average (98% of their mean size), and too low in each. On the same structures the error was 0.26 eV (77%) in HSE06-D3(BJ), 0.21 eV (62%) in rev-vdW-DF2, 0.19 eV (57%) in RPBE. An apparent activation energy of sticking is only a rough measure of the saddle's energy from the gas.", "In 94 random steps of this kind, a second search with two to four times the tries found a path more than 0.1 eV lower, or one with no barrier, in 6, where barriers averaged 1.0 eV. Six slower ones hadn't ended, and neither search can find a mechanism that wasn't among its routes.", "On our structures, mostly of non-metals, VASP's single points repeated 133 of r²SCAN+rVV10's barriers to 0.008 eV on average (1% of their mean size), and 159 reaction energies to 0.012 eV (1%). A finer k-mesh moved such values by under 0.01 eV on average (under 1%), and by 0.17 eV at most.", "Energies are electronic ones, extrapolated to no smearing, with no zero-point, thermal or entropy terms and no spin–orbit coupling. They hold for this slab and coverage, and the slab's size wasn't varied for this case."], "reacting_bonds": {"site_and_mechanism": "SiHCl₂ goes to the P atom and Cl to the Si atom", "bonds_to_form": ["Si159–P12", "Cl160–Si11"], "bonds_to_break": ["Si159–Cl160"]}, "outcome": "One saddle was found on the path.", "values": [{"quantity": "barrier", "definition": "The energy of the saddle less that of the path's start.", "eV": {"r²SCAN+rVV10": 0.6, "HSE06-D3(BJ)": 0.53, "rev-vdW-DF2": 0.54, "RPBE": 0.9, "ωB97M-V on a cluster": 0.68}, "agreement": "The slab's 3 methods with dispersion span 0.07 eV, or 12% of r²SCAN+rVV10's value.", "zero_point_term_to_add_eV": {"r²SCAN+rVV10": 0.0}}, {"quantity": "saddle's energy from the gas", "definition": "The energy of the saddle less that of the reactants apart. It's negative where the saddle lies below the gas's level.", "eV": {"r²SCAN+rVV10": 0.24, "HSE06-D3(BJ)": -0.02, "rev-vdW-DF2": 0.17, "RPBE": 1.17, "ωB97M-V on a cluster": 0.19}, "agreement": "The slab's 3 methods with dispersion lie on both sides of zero, and span 0.26 eV, or 108% of r²SCAN+rVV10's value. RPBE, without dispersion, has the same sign as r²SCAN+rVV10.", "zero_point_term_to_add_eV": {"r²SCAN+rVV10": 0.01}}, {"quantity": "reverse barrier", "definition": "The energy of the saddle less that of the path's end.", "eV": {"r²SCAN+rVV10": 0.95, "HSE06-D3(BJ)": 0.98, "rev-vdW-DF2": 0.9, "RPBE": 0.9, "ωB97M-V on a cluster": null}, "agreement": "The slab's 3 methods with dispersion span 0.08 eV, or 8% of r²SCAN+rVV10's value.", "zero_point_term_to_add_eV": {"r²SCAN+rVV10": -0.01}}, {"quantity": "largest rise", "definition": "Each method's own largest rise from one state to a later one, between the reactants and the products, among the states that it calculated. In r²SCAN+rVV10 it's from the path's start to the saddle.", "eV": {"r²SCAN+rVV10": 0.6, "HSE06-D3(BJ)": 0.53, "rev-vdW-DF2": 0.54, "RPBE": 1.17, "ωB97M-V on a cluster": 0.68}, "agreement": "The slab's 3 methods with dispersion span 0.07 eV, or 12% of r²SCAN+rVV10's value.", "zero_point_term_to_add_eV": {"r²SCAN+rVV10": 0.0}}, {"quantity": "adsorption energy", "definition": "The energy of the path's start less that of the reactants apart. It's negative where the gas binds, before it reacts. Only places near the reacting sites were searched.", "eV": {"r²SCAN+rVV10": -0.36, "HSE06-D3(BJ)": -0.54, "rev-vdW-DF2": -0.37, "RPBE": 0.26, "ωB97M-V on a cluster": -0.5}, "agreement": "The slab's 3 methods with dispersion agree on the sign, and span 0.18 eV, or 50% of r²SCAN+rVV10's value. RPBE, without dispersion, has the opposite sign to r²SCAN+rVV10.", "zero_point_term_to_add_eV": {"r²SCAN+rVV10": 0.01}}, {"quantity": "reaction energy", "definition": "The energy of the path's end less that of the reactants apart. It's negative where the step releases energy. The product is the minimum in which this path ends, and may not be the lowest.", "eV": {"r²SCAN+rVV10": -0.71, "HSE06-D3(BJ)": -1.0, "rev-vdW-DF2": -0.73, "RPBE": 0.26, "ωB97M-V on a cluster": null}, "agreement": "The slab's 3 methods with dispersion agree on the sign, and span 0.29 eV, or 41% of r²SCAN+rVV10's value. RPBE, without dispersion, has the opposite sign to r²SCAN+rVV10.", "zero_point_term_to_add_eV": {"r²SCAN+rVV10": 0.02}}], "rate_constants": {"about": "log₁₀ of rates in s⁻¹ over one saddle at one site, by harmonic transition-state theory. Each takes its method's energies, and r²SCAN+rVV10's quantum vibrations of the atoms that the zero-point terms cover, with those under 50 cm⁻¹ raised to that. The spread is that of the methods with dispersion. It isn't the whole error, since tunnelling, other paths, anharmonic motion and the other atoms' entropy are left out. None is given where a barrier is too low for the theory, or from a molecule that the method binds by under 3kT. They haven't been checked against measurements, and aren't rates of growth or etching.", "tables": [{"of": "From the gas over the saddle. It's for a free site and an ideal gas at 1 Torr, and holds while adsorbed molecules mostly desorb again. None is given where they would mostly fill the site.", "rates": [{"celsius": 400, "log10_per_second": {"r²SCAN+rVV10": -1.7, "HSE06-D3(BJ)": 0.2, "rev-vdW-DF2": -1.2, "RPBE": -8.7, "ωB97M-V on a cluster": -1.3}, "spread_in_decades": 1.9}, {"celsius": 600, "log10_per_second": {"r²SCAN+rVV10": -1.1, "HSE06-D3(BJ)": 0.4, "rev-vdW-DF2": -0.7, "RPBE": -6.4, "ωB97M-V on a cluster": -0.8}, "spread_in_decades": 1.5}, {"celsius": 800, "log10_per_second": {"r²SCAN+rVV10": -0.7, "HSE06-D3(BJ)": 0.5, "rev-vdW-DF2": -0.4, "RPBE": -5.0, "ωB97M-V on a cluster": -0.4}, "spread_in_decades": 1.2}, {"celsius": 1000, "log10_per_second": {"r²SCAN+rVV10": -0.4, "HSE06-D3(BJ)": 0.7, "rev-vdW-DF2": -0.1, "RPBE": -4.0, "ωB97M-V on a cluster": -0.1}, "spread_in_decades": 1.1}]}, {"of": "From the path's start over the saddle. The molecule can desorb instead, so this doesn't rank gases by how readily they react.", "rates": [{"celsius": 400, "log10_per_second": {"r²SCAN+rVV10": 7.0, "HSE06-D3(BJ)": 7.6, "rev-vdW-DF2": 7.5, "RPBE": null, "ωB97M-V on a cluster": 6.4}, "spread_in_decades": 1.2}, {"celsius": 600, "log10_per_second": {"r²SCAN+rVV10": 8.0, "HSE06-D3(BJ)": 8.5, "rev-vdW-DF2": 8.4, "RPBE": null, "ωB97M-V on a cluster": 7.6}, "spread_in_decades": 0.9}, {"celsius": 800, "log10_per_second": {"r²SCAN+rVV10": 8.7, "HSE06-D3(BJ)": 9.0, "rev-vdW-DF2": 9.0, "RPBE": null, "ωB97M-V on a cluster": 8.3}, "spread_in_decades": 0.7}, {"celsius": 1000, "log10_per_second": {"r²SCAN+rVV10": 9.1, "HSE06-D3(BJ)": 9.4, "rev-vdW-DF2": 9.4, "RPBE": null, "ωB97M-V on a cluster": 8.8}, "spread_in_decades": 0.6}]}, {"of": "Backwards from the path's end over the saddle.", "rates": [{"celsius": 400, "log10_per_second": {"r²SCAN+rVV10": 4.9, "HSE06-D3(BJ)": 4.7, "rev-vdW-DF2": 5.3, "RPBE": 5.3}, "spread_in_decades": 0.6}, {"celsius": 600, "log10_per_second": {"r²SCAN+rVV10": 6.5, "HSE06-D3(BJ)": 6.4, "rev-vdW-DF2": 6.9, "RPBE": 6.8}, "spread_in_decades": 0.5}, {"celsius": 800, "log10_per_second": {"r²SCAN+rVV10": 7.6, "HSE06-D3(BJ)": 7.5, "rev-vdW-DF2": 7.8, "RPBE": 7.8}, "spread_in_decades": 0.3}, {"celsius": 1000, "log10_per_second": {"r²SCAN+rVV10": 8.3, "HSE06-D3(BJ)": 8.2, "rev-vdW-DF2": 8.5, "RPBE": 8.5}, "spread_in_decades": 0.3}]}]}, "notes": ["Si159–Cl160 parted between intermediate 1 and the path's end, along a rough scan that rose by 0.01 eV at most and stayed below the highest saddle.", "Where two minima follow each other on the path, the saddle between them wasn't located. They can differ in conformation or in bonding.", "HSE06-D3(BJ)'s values, and those on a cluster that build on them, are less sure, since the program warned of the path's end (gap may close).", "ωB97M-V on a cluster gave no energy for the path's end. A closed shell or a doublet on the cluster can't stand for the slab's spin."], "states": {"about": "All of these are r²SCAN+rVV10's, unless a key names another method. An atom's number is its place in the cell, and a bonded neighbour is any atom within about 1.3 times the sum of the covalent radii, which at a saddle can be a mere contact. Energies count from the surface before the step, with any arriving gas far away. An imaginary wavenumber is from DFT's curvature along a direction that the optimiser's model gave, so its size is a lower limit. Stiff vibrations are the harmonic ones above 1300 cm⁻¹, of the atoms around the reacting bonds alone. Bader's charges are left out where their basins were doubtful, and on a slab with covalent bonds between like atoms, where their signs can mislead. Löwdin's are on another scale, and are too positive by the electrons that their orbitals miss, as their mean shows. Atoms' moments are Hirshfeld's. A slab's gap and edges are those of the whole thin slab at its k-points, surface states and underside included, so they aren't the material's own. Those points omit Γ, so they can overstate even the slab's gap, and serve only to compare states. Where a molecule has no bound empty level, its LUMO is a state of its box. The dipole is the whole cell's, and is positive where its positive end is on top.", "in_order": [{"state": "the surface before the step", "is": "a minimum", "bonded_neighbours_Å": {"Si11": "P12 2.32, Si23 2.35, Si27 2.35", "P12": "Si28 2.31, Si24 2.31, Si11 2.32"}, "loewdin_charges_e": {"Si11": 0.12, "P12": -0.17, "mean of all atoms": 0.04}, "moments_muB": {"cell": 1.0, "Si11": 0.58}, "gap_eV": {"r²SCAN+rVV10": 1.22, "HSE06-D3(BJ)": 1.53}, "band_edges_from_the_vacuum_eV": {"r²SCAN+rVV10": {"highest_filled": -5.05, "lowest_empty": -3.83}, "HSE06-D3(BJ)": {"highest_filled": -5.22, "lowest_empty": -3.69}}, "dipole_e_Å": 0.13}, {"state": "the arriving gas", "is": "a molecule of SiHCl₃", "lengths_Å": {"Si159–Cl160": 2.03}, "stiff_vibrations_per_cm": [2303], "bonded_neighbours_Å": {"Si159": "H163 1.47, Cl162 2.03, Cl160 2.03, Cl161 2.03", "Cl160": "Si159 2.03"}, "loewdin_charges_e": {"Si159": 1.09, "Cl160": -0.22, "mean of all atoms": 0.07}, "homo_lumo_gap_eV": {"r²SCAN+rVV10": 7.45, "HSE06-D3(BJ)": 8.21}}, {"state": "the path's start", "is": "a minimum", "energy_eV": -0.36, "lengths_Å": {"Si159–P12": 3.62, "Cl160–Si11": 4.81, "Si159–Cl160": 2.03}, "stiff_vibrations_per_cm": [2283], "bonded_neighbours_Å": {"Si11": "P12 2.32, Si23 2.35, Si27 2.35", "P12": "Si28 2.31, Si24 2.31, Si11 2.32", "Si159": "H163 1.47, Cl160 2.03, Cl161 2.04, Cl162 2.04", "Cl160": "Si159 2.03"}, "loewdin_charges_e": {"Si11": 0.12, "P12": -0.18, "Si159": 1.06, "Cl160": -0.21, "mean of all atoms": 0.04}, "moments_muB": {"cell": 1.0, "Si11": 0.58}, "gap_eV": {"r²SCAN+rVV10": 1.21, "HSE06-D3(BJ)": 1.53}, "dipole_e_Å": -0.02}, {"state": "the saddle", "is": "a saddle", "energy_eV": 0.24, "lengths_Å": {"Si159–P12": 2.44, "Cl160–Si11": 3.32, "Si159–Cl160": 2.18}, "angles_deg": {"Cl160–Si159–P12": 83, "Si159–Cl160–Si11": 93}, "imaginary_wavenumber_per_cm": 44, "stiff_vibrations_per_cm": [2215], "bonded_neighbours_Å": {"Si11": "P12 2.34, Si23 2.35, Si27 2.35", "P12": "Si28 2.30, Si24 2.32, Si11 2.34, Si159 2.44", "Si159": "H163 1.48, Cl162 2.09, Cl160 2.18, Cl161 2.18, P12 2.44", "Cl160": "Si159 2.18"}, "loewdin_charges_e": {"Si11": 0.14, "P12": 0.0, "Si159": 0.9, "Cl160": -0.3, "mean of all atoms": 0.04}, "moments_muB": {"cell": 1.0, "Si11": 0.57}, "gap_eV": {"r²SCAN+rVV10": 1.21, "HSE06-D3(BJ)": 1.54}, "dipole_e_Å": -0.49}, {"state": "intermediate 1", "is": "a minimum", "energy_eV": -0.04, "lengths_Å": {"Si159–P12": 2.29, "Cl160–Si11": 3.0, "Si159–Cl160": 2.33}}, {"state": "the path's end", "is": "a minimum", "energy_eV": -0.71, "lengths_Å": {"Si159–P12": 2.24, "Cl160–Si11": 2.09, "Si159–Cl160": 3.54}, "stiff_vibrations_per_cm": [2273], "bonded_neighbours_Å": {"Si11": "Cl160 2.09, Si23 2.33, Si27 2.33, P12 2.35", "P12": "Si159 2.24, Si24 2.32, Si11 2.35, Si28 2.36", "Si159": "H163 1.47, Cl162 2.04, Cl161 2.04, P12 2.24", "Cl160": "Si11 2.09"}, "loewdin_charges_e": {"Si11": 0.43, "P12": -0.05, "Si159": 0.88, "Cl160": -0.24, "mean of all atoms": 0.04}, "moments_muB": {"cell": 1.0}, "gap_eV": {"r²SCAN+rVV10": 0.19, "HSE06-D3(BJ)": 0.38}, "dipole_e_Å": 0.18}]}, "structures": {"about": "Positions in Å of the reacting groups and the atoms that hold them, with the vacuum along +z. The slab is periodic in its plane, so two bonded atoms may be printed a cell apart. The minima and saddles are r²SCAN+rVV10's.", "the path's start": "Si11 8.56 7.69 14.85; P12 10.87 7.69 15.02; Si23 7.81 5.75 13.75; Si24 11.38 5.84 13.74; Si27 7.81 9.63 13.75; Si28 11.38 9.54 13.75; Si159 13.08 6.92 17.77; Cl160 11.30 6.36 18.57; Cl161 13.20 8.95 17.69; Cl162 14.58 6.23 18.98; H163 13.26 6.33 16.44", "the saddle": "Si11 8.48 7.69 14.90; P12 10.82 7.70 14.91; Si23 7.81 5.74 13.77; Si24 11.40 5.79 13.73; Si27 7.80 9.63 13.75; Si28 11.41 9.60 13.74; Si159 11.89 7.30 17.06; Cl160 10.01 6.30 17.50; Cl161 13.07 9.07 16.57; Cl162 12.31 7.53 19.10; H163 12.75 6.20 16.58", "the path's end": "Si11 8.38 7.68 14.81; P12 10.73 7.65 14.74; Si23 7.80 5.71 13.71; Si24 11.37 5.68 13.69; Si27 7.81 9.66 13.73; Si28 11.42 9.69 13.75; Si159 11.29 7.27 16.88; Cl160 7.78 7.70 16.81; Cl161 13.19 6.51 16.91; Cl162 11.22 8.99 17.98; H163 10.39 6.27 17.46"}, "run_times": ["relaxations with the learned potential PET-MAD and D3(BJ) (158 atoms): 40 s on 8 vCPUs (AMD EPYC).", "search for the step's paths with the learned potential PET-MAD and D3(BJ) (163 atoms): 2,432 s on 16 vCPUs (AMD EPYC).", "r²SCAN+rVV10 relaxation in our DFT code, with the learned potential PET-MAD choosing the steps, 4 runs (158 to 163 atoms): 198 to 330 s each on 16 vCPUs (AMD EPYC).", "r²SCAN+rVV10 single point in our DFT code, with a search for lower electronic states, 8 runs (158 to 163 atoms): 161 to 342 s each on 16 vCPUs (AMD EPYC, Intel Xeon).", "r²SCAN+rVV10 relaxation of a molecule in our DFT code, with the learned potential PET-MAD choosing the steps (5 atoms): 15 s on 8 vCPUs (AMD EPYC).", "r²SCAN+rVV10 single point of a molecule in our DFT code, with a search for lower electronic states (5 atoms): 18 s on 8 vCPUs (AMD EPYC).", "r²SCAN+rVV10 search for saddles and their ends in our DFT code, with the learned potential PET-MAD choosing the steps (163 atoms): 2,479 s on 16 vCPUs (AMD EPYC).", "rev-vdW-DF2 single point of a molecule in our DFT code, with a search for lower electronic states (5 atoms): 12 s on 8 vCPUs (AMD EPYC).", "RPBE single point of a molecule in our DFT code, with a search for lower electronic states (5 atoms): 7 s on 8 vCPUs (AMD EPYC).", "HSE06-D3(BJ) single point of a molecule in our DFT code, with a search for lower electronic states (5 atoms): 16 s on 8 vCPUs (AMD EPYC).", "rev-vdW-DF2 single point in our DFT code, with a search for lower electronic states (158 atoms): 110 s on 16 vCPUs (AMD EPYC).", "RPBE single point in our DFT code, with a search for lower electronic states (158 atoms): 72 s on 16 vCPUs (AMD EPYC).", "HSE06-D3(BJ) single point in our DFT code, with a search for lower electronic states (158 atoms): 18 s on one H200.", "rev-vdW-DF2 single points on 3 structures in our DFT code, with a search for lower electronic states (163 atoms): 652 s on 16 vCPUs (Intel Xeon).", "RPBE single points on 3 structures in our DFT code, with a search for lower electronic states (163 atoms): 693 s on 16 vCPUs (Intel Xeon).", "HSE06-D3(BJ) single points on 3 structures in our DFT code, with a search for lower electronic states (163 atoms): 78 s on one H200.", "r²SCAN+rVV10 force constants by finite differences in our DFT code, 4 runs (158 to 163 atoms): 758 to 2,977 s each on 16 vCPUs (AMD EPYC, Intel Xeon).", "r²SCAN+rVV10 force constants by finite differences in our DFT code (5 atoms): 65 s on 8 vCPUs (AMD EPYC).", "single points of a molecule or a capped cluster in HSE06-D3(BJ), ωB97M-V, r²SCAN+rVV10, in a triple-zeta basis, in our DFT code, 4 runs (5 to 26 atoms): 5 to 199 s each on 8 vCPUs (AMD EPYC, Intel Xeon)."]}